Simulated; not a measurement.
{"formula": "Y3As2", "space_group": "P-3m1", "property": "plasma frequency and Fermi velocity", "method": {"name": "r²SCAN+rVV10", "program": "The DFT code and BoltzTraP2 26.3.1", "known_error": "In our tests on 28 metals, its plasma frequencies missed the measured ones by 13% in the median and were mostly too high, most of all in the magnets Fe and FeSn, at 1.7 and 2.6 times the measured."}, "notes": ["BoltzTraP2 interpolated the bands from 183 irreducible k-points. The sums over the Fermi surface are at 300 K, without spin–orbit coupling. The plasma frequency is Drude's, unscreened. All electrons are taken to have one mean free path λ, which isn't calculated. Correlations that make electrons heavier are left out."], "caution": "The crystal's structure or ground state is in some doubt; see the notes after the results.", "values": {"plasma_frequency_eV": 2.66, "rms_fermi_velocity_1e5_m_per_s": 4.15, "resistivity_times_mean_free_path_1e-16_ohm_m2": 29.6, "lowest_plasma_frequency_eV": 1.29, "highest_plasma_frequency_eV": 3.13, "resistivity_times_mean_free_path_along_best_axis_1e-16_ohm_m2": 21.4, "resistivity_times_mean_free_path_along_worst_axis_1e-16_ohm_m2": 127}, "structure": {"cell": {"a": 4.058, "c": 9.573}, "sites": [["Y", "1a", 0, 0, 0], ["Y", "2d", "1/3", "2/3", 0.3395], ["As", "2d", "1/3", "2/3", 0.8232]], "relaxed_in": "r²SCAN+rVV10", "starting_structure": "a calculated one from the Alexandria database"}, "ground_state": {"method": "r²SCAN+rVV10", "program": "dft", "energy_above_hull_meV_per_atom": 72, "magnetic_order": "none"}, "notes_on_the_results": {"notes": ["The plasma frequency is 3.13 eV in the ab plane and 1.29 along c, with a root mean square of 2.66. On their own k-mesh, these sums have 0.43 states per eV and atom at the Fermi level.", "The resistivity times λ is 21.4 × 10⁻¹⁶ Ω m² in the ab plane and 127 along c, with a harmonic mean of 29.6.", "The remaining notes are on the crystal's structure and ground state.", "Another structure of this formula, one built by analogy in space group Pnma, lies 20 meV per atom below the crystal."]}, "run_times": {"this_property": ["r²SCAN+rVV10 single point with band energies (5 atoms, 400 k-points, bands at 69 k-points): 6 s on 4 vCPUs (AMD EPYC).", "r²SCAN+rVV10 single point with band energies, 2 runs (5 atoms, 400 k-points): 5 s (bands at 183 k-points) and 7 s (bands at 320 k-points) on 16 vCPUs.", "BoltzTraP2, band interpolation and Boltzmann transport, 2 runs (5 atoms, 3 bands): 3 s (69 irreducible k-points) and 3 s (183 irreducible k-points) on 4 vCPUs (AMD EPYC).", "Together these used 4.0 vCPU-minutes."]}}